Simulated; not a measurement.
{"formula": "Cs2CdGe3S8", "space_group": "P2_12_12_1", "property": "relaxed structure and ground state", "method": {"name": "optB86b-vdW", "program": "VASP 6.6.1", "in_general": "The crystal is relaxed with density functional theory in VASP, a plane-wave PAW code, using optB86b-vdW, a nonlocal van der Waals functional, with spin. DFT starts from a learned potential's guess (PET-MAD or PET-OMat) where that lies near the starting structure, and from the starting structure too where the guess goes far. A few collinear magnetic orders are tried wherever a moment survives, and the relaxation keeps the starting symmetry unless such an order lowers it. All this is at 0 K, for perfectly ordered crystals, without zero-point energy, spin–orbit coupling or a Hubbard U. VASP gives the energies, forces and stresses, and our own optimiser moves the atoms and the cell, with the stress corrected for the finite cutoff."}, "structure": {"cell": {"a": 7.427, "b": 12.255, "c": 17.162}, "sites": [["Cs", "4a", 0.2329, 0.1889, 0.3477], ["Cs", "4a", 0.2463, 0.1255, 0.9475], ["Cd", "4a", 0.0243, 1.0006, 0.6527], ["Ge", "4a", 0.0234, 0.5283, 0.3458], ["Ge", "4a", 0.235, 0.5515, 0.6764], ["Ge", "4a", 0.2395, 0.5604, 0.0172], ["S", "4a", 0.0044, 0.1238, 0.7714], ["S", "4a", 0.0021, 0.4153, 0.2385], ["S", "4a", 0.0113, 0.123, 0.5323], ["S", "4a", 0.0067, 0.4062, 0.4483], ["S", "4a", 0.2165, 0.133, 0.1502], ["S", "4a", 0.2181, 0.3724, 0.6393], ["S", "4a", 0.2316, 0.3812, 0.0529], ["S", "4a", 0.2379, 0.3684, 0.8421]], "relaxed_in": "optB86b-vdW", "starting_structure": "a measured one from the Crystallography Open Database", "before_relaxation": {"space_group": "P2_12_12_1", "cell": {"a": 7.419, "b": 12.51, "c": 17.084}, "sites": [["Cs", "4a", 0.231, 0.1928, 0.3487], ["Cs", "4a", 0.2479, 0.1322, 0.9452], ["Cd", "4a", 0.0298, 0.9992, 0.6518], ["Ge", "4a", 0.029, 0.5297, 0.3461], ["Ge", "4a", 0.2315, 0.5481, 0.6774], ["Ge", "4a", 0.239, 0.5552, 0.0172], ["S", "4a", 0.0041, 0.1182, 0.7701], ["S", "4a", 0.009, 0.4218, 0.2393], ["S", "4a", 0.0097, 0.1158, 0.5307], ["S", "4a", 0.0124, 0.4124, 0.448], ["S", "4a", 0.2104, 0.1294, 0.15], ["S", "4a", 0.2138, 0.3768, 0.6371], ["S", "4a", 0.2323, 0.3833, 0.056], ["S", "4a", 0.2336, 0.3716, 0.8437]]}}, "values": {"volume_Å3_per_atom": 27.9, "density_g_per_cm3": 3.63, "formation_energy_eV_per_atom": -0.753, "band_gap_eV": 2.16, "least_direct_gap_eV": 2.17, "magnetic_order": "none"}, "measured": ["Measured at an unlisted temperature: a = 7.419 Å, b = 12.510 Å and c = 17.084 Å (Morris et al., Chemistry of Materials, 2013; COD 4001809). The relaxed volume is 1.5% smaller. In the measured cell, the relaxed fractional coordinates put every atom within 0.10 Å of its measured place."], "notes_on_the_results": {"notes": ["Relaxed Cs₂CdGe₃S₈: space group P2_12_12_1, 56 atoms in the primitive cell, 27.90 Å³ per atom, 3.63 g/cm³", "Neighbours: Cs1 has 10 S at 3.46 to 4.21 Å and 1 Cs at 4.22 Å [1 more S at 4.50 Å]. Cs2 has 9 S at 3.48 to 3.82 Å. Cd has 4 S (2 at 2.53, 1 at 2.54 and 1 at 2.55 Å) [CdS₄ tetrahedron, angles 100 to 116°]. Ge1, Ge2 and Ge3 have 4 S at 2.18 to 2.31 Å [GeS₄ tetrahedron, angles 95 to 117°]. S1 and S5 have 1 Ge at 2.18 to 2.20 Å, 1 Cd at 2.53 to 2.54 Å (Ge–S–Cd 98 to 104°) and 2 Cs at 3.46 to 3.68 Å. S2 and S7 have 2 Ge at 2.26 to 2.31 Å (84 to 102° apart) and 3 Cs at 3.61 to 4.06 Å. S3 has 1 Ge at 2.19 Å, 1 Cd at 2.55 Å (Ge–S–Cd 98°) and 3 Cs (1 at 3.66, 1 at 3.72 and 1 at 3.82 Å). S4 has 2 Ge at 2.26 and 2.31 Å (104° apart) and 3 Cs (1 at 3.59, 1 at 3.74 and 1 at 4.21 Å). S6 has 2 Ge at 2.27 and 2.29 Å (84° apart) and 2 Cs at 3.69 and 3.90 Å. S8 has 1 Ge at 2.18 Å, 1 Cd at 2.53 Å (Ge–S–Cd 105°) and 1 Cs at 3.48 Å. The shortest Ge–Ge distance is 3.06 Å and Cd–Ge 3.56 Å.", "Formation energy: −0.753 eV per atom, from bcc Cs (space group Im-3m), hcp Cd (space group P6_3/mmc), Ge (space group Fd-3m) and orthorhombic S₈ (space group Fddd).", "Magnetism: no moments survive from a start with parallel spins.", "Band gap (optB86b-vdW): 2.16 eV, indirect, from a point near k = (0, 0.33, 0) to Γ. At their nearest, the two edges' k-points lie 0.17 Å⁻¹ apart. The least direct gap is 2.17 eV, at Γ. Here k is in the reciprocal axes of the conventional cell."]}, "run_times": {"this_calculation": ["The learned potential PET-MAD, first guess at the structure, which DFT may not use (56 atoms): 31 s on 4 vCPUs (Intel Xeon).", "VASP, optB86b-vdW single point, 2 runs (56 atoms): 11 min (4 k-points, spin-polarised, light settings) and 24 min (16 k-points) on 32 vCPUs (AMD EPYC).", "The learned potential PET-OMat, finite-difference Hessian to precondition DFT's relaxation (56 atoms): 28 s on 4 vCPUs (AMD EPYC).", "VASP, optB86b-vdW relaxation (56 atoms, 4 k-points, 7 steps): 54 min on 32 vCPUs (AMD EPYC).", "VASP, optB86b-vdW single point with band energies (56 atoms, 8 k-points, bands at 40 k-points): 84 min on 32 vCPUs (AMD EPYC).", "Together these used 92 vCPU-hours."]}}